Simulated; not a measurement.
{"formula": "Ca4AsNTe", "space_group": "Cmcm", "property": "vacancy", "of": {"defect": "Te vacancy", "charge": 0}, "method": {"name": "r²SCAN+rVV10 supercell, relaxed in a fixed cell", "program": "dft", "known_error": "In 25 pure metals the vacancy's energy was 0.3 eV from the measured one on average and up to 1.1 eV off, and five vacancies other than O's in compounds with a gap were 0.2 to 1.1 eV too low; no alloy or metallic compound was checked, and of magnetic compounds only two oxides, whose O vacancies were 0.3 and 0.9 eV too high."}, "notes": ["It is in a supercell of 84 atoms that repeats every 13.3 Å.", "In the compound the chemical potential of Te is at most its element's, and wherever it is lower, the vacancy costs less by as much.", "Only the neutral defect was calculated, though in a crystal with a gap a charged one may cost less.", "The values leave out spin–orbit coupling.", "The remaining notes are on the crystal's structure and ground state.", "Without spin–orbit coupling, a narrow gap in r²SCAN+rVV10 of a compound of Sb, Te, Hg or Tl can be too wide as well as too narrow."], "values": {"formation_energy_with_its_atom_put_in_its_element_eV": 4.64, "the_same_with_no_atom_moved_eV": 4.68, "element_as": "trigonal Te (space group P3_121)", "change_of_net_moment_muB": 0.0}, "structure": {"cell": {"a": 6.635, "b": 15.467, "c": 6.642}, "sites": [["Ca", "4c", 0, 0.0831, 0.25], ["Ca", "4c", 0, 0.4031, 0.25], ["Ca", "8d", 0.25, 0.25, 0], ["As", "4c", 0, 0.8872, 0.25], ["N", "4c", 0, 0.2505, 0.25], ["Te", "4c", 0, 0.6042, 0.25]], "relaxed_in": "r²SCAN+rVV10", "starting_structure": "a calculated one from the Alexandria database"}, "ground_state": {"method": "r²SCAN+rVV10", "program": "dft", "energy_above_hull_meV_per_atom": 8, "magnetic_order": "none"}, "notes_on_the_results": {"notes": ["Relaxing moves the nearest atoms: 9 Ca by between 0.14 Å inwards and 0.01 Å outwards.", "The crystal's gap in r²SCAN+rVV10 is 1.02 eV, and the vacancy leaves 2.0 electrons in it, about 0.3 eV above the valence band.", "A learned potential (PET-OMat) gave DFT its first guess, and found no other low minimum by pushing the atoms around this vacancy."]}, "run_times": {"this_property": ["The learned potential PET-OMat, relaxations of a supercell with a vacancy (83 atoms, 1 defect position): 39 s on 16 vCPUs (AMD EPYC).", "r²SCAN+rVV10 relaxation in a fixed cell, 2 runs (4 k-points): 25 s (83 atoms, 4 steps) and 38 s (84 atoms, 5 steps) on 16 vCPUs.", "r²SCAN+rVV10 single point, 4 runs (83 atoms): from 19 s (4 k-points) to 58 s (4 k-points, spin-polarised) on 16 vCPUs, summing to 2.4 min.", "r²SCAN+rVV10 single point, 2 runs (14 atoms): 18 s (24 k-points) and 26 s (48 k-points) on 4 vCPUs (Intel Xeon).", "Together these used 68 vCPU-minutes.", "Its runs, timed or not, include those on the perfect crystal, but not any shared ones behind its element's energy."]}}